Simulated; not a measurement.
{"formula": "Zr6RhS2", "space_group": "Pnnm", "property": "electric field gradients and quadrupole couplings", "method": {"name": "r²SCAN", "program": "dft", "known_error": "In our tests on 74 crystals, 83 quadrupole couplings of various elements lay typically 10% from the measured ones, and within 25% four times in five, though small ones can be far off."}, "notes": ["The gradients are for atoms at rest. Vzz is the tensor's principal value of largest size. A coupling is the size of eQVzz/h, for the isotope's tabulated quadrupole moment Q (Stone, IAEA, INDC(NDS)-0833, 2021). A site's number counts its element's sites in the structure's order."], "values": {"sites": {"Zr1": {"Vzz_1e21_V_per_m2": -6.01, "asymmetry": 0.55, "isotope": "91Zr", "quadrupole_coupling_size_MHz": 25.6, "highest_NQR_line_MHz": 7.29}, "Zr2": {"Vzz_1e21_V_per_m2": 7.31, "asymmetry": 0.05, "isotope": "91Zr", "quadrupole_coupling_size_MHz": 31.1, "highest_NQR_line_MHz": 9.33}, "Zr3": {"Vzz_1e21_V_per_m2": -2.44, "asymmetry": 0.39, "isotope": "91Zr", "quadrupole_coupling_size_MHz": 10.4, "highest_NQR_line_MHz": 3.03}, "Zr4": {"Vzz_1e21_V_per_m2": 4.92, "asymmetry": 0.13, "isotope": "91Zr", "quadrupole_coupling_size_MHz": 20.9, "highest_NQR_line_MHz": 6.26}, "Zr5": {"Vzz_1e21_V_per_m2": 0.65, "asymmetry": 0.65, "isotope": "91Zr", "quadrupole_coupling_size_MHz": 2.76, "highest_NQR_line_MHz": 0.774}, "Zr6": {"Vzz_1e21_V_per_m2": -7.29, "asymmetry": 0.13, "isotope": "91Zr", "quadrupole_coupling_size_MHz": 31.0, "highest_NQR_line_MHz": 9.27}, "Rh": {"Vzz_1e21_V_per_m2": 17.7, "asymmetry": 0.24}, "S1": {"Vzz_1e21_V_per_m2": 1.76, "asymmetry": 0.69, "Vzz_axis": "at 84° to its shortest bond (to Zr)", "isotope": "33S", "quadrupole_coupling_size_MHz": 2.96, "highest_NQR_line_MHz": 1.59}, "S2": {"Vzz_1e21_V_per_m2": -2.14, "asymmetry": 0.7, "Vzz_axis": "along c", "isotope": "33S", "quadrupole_coupling_size_MHz": 3.59, "highest_NQR_line_MHz": 1.93}}}, "structure": {"cell": {"a": 12.909, "b": 15.664, "c": 3.464}, "sites": [["Zr", "4g", 0.0227, 0.104, 0], ["Zr", "4g", 0.0814, 0.5795, 0], ["Zr", "4g", 0.3026, 0.707, 0], ["Zr", "4g", 0.3354, 0.4791, 0], ["Zr", "4g", 0.3778, 0.9111, 0], ["Zr", "4g", 0.4186, 0.2514, 0], ["Rh", "4g", 0.2619, 0.0874, 0], ["S", "4g", 0.0674, 0.2865, 0], ["S", "4g", 0.1864, 0.8462, 0]], "relaxed_in": "r²SCAN", "starting_structure": "a guess, made by putting other elements into another crystal's structure, and relaxing or resizing it with learned potentials"}, "ground_state": {"method": "r²SCAN", "program": "dft", "energy_above_hull_meV_per_atom": 2, "magnetic_order": "none"}, "notes_on_the_results": {"notes": ["By Löwdin's projections, S1's p orbital along the axis of Vzz holds 1.51 electrons, and the two across it 1.53 each on average; S2's p orbital along the axis of Vzz holds 1.57 electrons, and the two across it 1.52 each on average. These counts move charge from anions to cations, so they compare only between sites with like neighbours, and to about 0.03 electron. In our tests an imbalance of under 0.2 electron followed the gradient poorly.", "At Zr1, Zr2, Zr3, Zr4, Zr5, Zr6 and Rh, a coarser mesh of k-points may change the gradient by up to a quarter, or by 0.04 × 10²¹ V/m² where it is small."]}, "run_times": {"this_property": ["r²SCAN single point with electric field gradients, 2 runs (36 atoms): 66 s (156 k-points) and 66 s (72 k-points) on 16 vCPUs (Intel Xeon).", "r²SCAN single point (36 atoms, 132 k-points): 1.9 min on 16 vCPUs (Intel Xeon).", "Together these used 65 vCPU-minutes."]}}